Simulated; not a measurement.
{"formula": "CdZnF5", "space_group": "C2/c", "property": "band gap", "method": {"name": "HSE06, without phonons or spin–orbit coupling", "program": "dft", "known_error": "We have no test on such magnets, and in our tests on 44 magnetic insulators of 3d metals HSE06 missed the measured gap by 0.7 eV on average."}, "notes": ["Whether the gap is direct is judged in the zone of the magnetic cell, which is twice as large as the crystal's primitive cell and folds its bands.", "The remaining notes are on the crystal's structure and ground state.", "Without a U, r²SCAN can turn an insulating oxide or halide with moments into a metal.", "r²SCAN can give a metal moments that are too large, or that the real one lacks, and can choose the wrong order."], "structure": {"cell": {"a": 8.823, "b": 6.365, "c": 7.565, "beta": 115.55}, "sites": [["Cd", "4e", 0, 0.4524, 0.25], ["Zn", "4a", 0, 0, 0], ["F", "4e", 0, 0.0894, 0.25], ["F", "8f", 0.0172, 0.3012, 0.9691], ["F", "8f", 0.2344, 0.0297, 0.6238]], "relaxed_in": "r²SCAN", "starting_structure": "a calculated one from the Alexandria database"}, "values": {"band_gap_eV": 0.46, "gap_type": "direct", "least_direct_gap_eV": 0.46, "sizes_of_the_largest_moments_within_atomic_spheres_μB": {"Zn": 0.28, "F": 0.19}}, "ground_state": {"method": "r²SCAN", "program": "dft", "energy_above_hull_meV_per_atom": 60, "band_gap_eV": 0.0, "magnetic_order": "antiferromagnetic"}, "run_times": {"this_property": ["HSE06 single point with band energies, 2 runs (28 atoms, 60 k-points, spin-polarised): 2.5 min (bands at 7 k-points) and 2.7 min (bands at 12 k-points) on 32 vCPUs (Intel Xeon)."]}}